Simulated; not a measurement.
{"formula": "Ba5La3Te8", "space_group": "R-3m", "property": "electric field gradients and quadrupole couplings", "method": {"name": "r²SCAN+rVV10", "program": "dft", "known_error": "In our tests on 74 crystals, 83 quadrupole couplings of various elements lay typically 10% from the measured ones, and within 25% four times in five, though small ones can be far off."}, "notes": ["The gradients are for atoms at rest. Vzz is the tensor's principal value of largest size. A coupling is the size of eQVzz/h, for the isotope's tabulated quadrupole moment Q (Stone, IAEA, INDC(NDS)-0833, 2021). A site's number counts its element's sites in the structure's order.", "Spin–orbit coupling is left out, which can move the gradients at and beside Te. In our tests it moved some heavy elements' by next to nothing, and Bi's in Bi₂Se₃ by over half."], "caution": "Some of these results are doubtful; see the notes after them.", "structure": {"cell": {"a": 9.535, "c": 23.676}, "sites": [["Ba", "3a", 0, 0, 0], ["Ba", "3b", 0, 0, 0.5], ["Ba", "9d", 0.5, 0, 0.5], ["La", "9e", 0.5, 0, 0], ["Te", "6c", 0, 0, 0.2567], ["Te", "18h", 0.1616, 0.8384, 0.5884]], "relaxed_in": "r²SCAN+rVV10", "starting_structure": "a calculated one from the Alexandria database"}, "values": {"sites": {"Ba1": {"Vzz_1e21_V_per_m2": 1.54, "asymmetry": 0.0, "isotope": "137Ba", "quadrupole_coupling_size_MHz": 8.77, "highest_NQR_line_MHz": 4.39}, "Ba2": {"Vzz_1e21_V_per_m2": -2.04, "asymmetry": 0.0, "isotope": "137Ba", "quadrupole_coupling_size_MHz": 11.6, "highest_NQR_line_MHz": 5.81}, "Ba3": {"Vzz_1e21_V_per_m2": -1.35, "asymmetry": 0.74, "isotope": "137Ba", "quadrupole_coupling_size_MHz": 7.71, "highest_NQR_line_MHz": 4.19}, "La": {"Vzz_1e21_V_per_m2": 0.72, "asymmetry": 0.61, "Vzz_axis": "at 72° to its shortest bond (to Te)", "isotope": "139La", "quadrupole_coupling_size_MHz": 3.6, "highest_NQR_line_MHz": 0.741}, "Te1": {"Vzz_1e21_V_per_m2": -0.51, "asymmetry": 0.0}, "Te2": {"Vzz_1e21_V_per_m2": -5.23, "asymmetry": 0.1}}}, "ground_state": {"method": "r²SCAN+rVV10", "program": "dft", "energy_above_hull_meV_per_atom": 33, "magnetic_order": "none"}, "notes_on_the_results": {"notes": ["At La, a coarser mesh of k-points changes the gradient by 10%.", "At Ba1, Ba2, Ba3, Te1 and Te2, a coarser mesh of k-points may change the gradient by up to a quarter, or by 0.04 × 10²¹ V/m² where it is small."]}, "run_times": {"this_property": ["r²SCAN+rVV10 single point with electric field gradients, 2 runs (16 atoms): 15 s (196 k-points) and 17 s (7×7×7 k-mesh) on 16 vCPUs (AMD EPYC)."]}}